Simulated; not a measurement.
{"formula": "BaMg2PtGa", "space_group": "I4mm", "property": "orbital make-up of the electronic states", "method": {"name": "r²SCAN, with Löwdin's projections of the states", "program": "our DFT code", "known_error": "In our tests on 61 crystals, our DFT code and VASP agreed within 0.05 eV on a centre and 1 point on a share nine times in ten, but another choice of orbitals often changes a share by 10 to 60% of itself, and typically moves a centre by 0.1 eV, or by 0.3 for an early metal's d and 0.7 for a metal's p."}, "notes": ["Our DFT code projects the states on free atoms' orbitals, made orthogonal by Löwdin's method, and our own script averages over energy, so counts and shares are approximate.", "A shell's centre is the mean energy of the middle 80% of its filled states, over all its element's atoms, and its marks are the means around their 10% and 90% points. Its count includes its share of the bonds, so a formally empty shell has one too.", "Energies are from the Fermi level, and states are counted down to −12 eV, or −17 for Ba 5p, Ga 4s and Ga 4p. A shell may have gaps between its marks, so its centre is a mean and needn't be a level. Weight in a distant band can pull a mark far out, and the centre too.", "Densities of states are of both spins, and are converged to about 5%, except beside narrow peaks and in dips. Those at the Fermi level are averaged over about 0.1 eV, so beside a steep edge they take in its tail.", "The rest of the states lies in shells that aren't named, such as most elements' outer s, or in no orbital, as between the atoms. Most metals' empty p shells aren't projected on, so their neighbours' counts and shares take in part of that weight.", "The empty d shell of Ba is projected on for the shares, and not for the counts.", "The d shell of Ba is wide enough to take in part of the neighbours' states, so its weight at the Fermi level can be too high.", "These states are calculated without spin–orbit coupling, which would split Ba 5p and Pt 5d."], "structure": {"cell": {"a": 4.564, "c": 11.682}, "sites": [["Ba", "2a", 0, 0, 0], ["Mg", "4b", 0, 0.5, 0.2431], ["Pt", "2a", 0, 0, 0.6111], ["Ga", "2a", 0, 0, 0.3923]], "relaxed_in": "r²SCAN", "starting_structure": "a calculated one from the Open Quantum Materials Database"}, "values": {"filled_shells": {"Ba 5p": {"electrons_per_atom": 6.0, "centre_eV": -13.6, "lower_mark_eV": -13.7, "upper_mark_eV": -13.1}, "Pt 5d": {"electrons_per_atom": 9.4, "centre_eV": -3.05, "lower_mark_eV": -3.6, "upper_mark_eV": -2.3}, "Ga 4s": {"electrons_per_atom": 1.7, "centre_eV": -6.09, "lower_mark_eV": -7.2, "upper_mark_eV": -2.2}, "Ga 4p": {"electrons_per_atom": 3.1, "centre_eV": -1.78, "lower_mark_eV": -4.8, "upper_mark_eV": -0.2}}, "states_at_the_fermi_level_per_eV_per_atom": 0.78, "mean_states_per_eV_per_atom_in_ranges_from_the_fermi_level": {"−1.5 to 0 eV": 0.44, "−0.3 to 0 eV": 0.54, "0 to 0.3 eV": 0.78, "0 to 1.5 eV": 0.51}, "shares_at_the_fermi_level_percent": {"Ga 4p": 41, "Ba 5d": 26, "Pt 5d": 6, "Ga 4s": 1, "the rest": 26}, "states_at_the_fermi_level_per_eV_per_atom_of_its_element": {"Ba 5d": 1.0, "Pt 5d": 0.22, "Ga 4s": 0.05, "Ga 4p": 1.58}}, "ground_state": {"method": "r²SCAN", "program": "our DFT code", "energy_above_hull_meV_per_atom": 76, "magnetic_order": "none"}, "notes_on_the_results": {"notes": ["Within 1.5 eV of the Fermi level the density of states, per eV and atom and averaged over about 0.1 eV, is highest (0.82) at +0.10 eV. It stays above half of that from −0.72 to +0.78 eV. Within 1.5 eV of the Fermi level it is lowest (0.32) at the lower end of that range."]}, "run_times": {"this_property": ["Our DFT code, r²SCAN single point with density of states, 2 runs (5 atoms, 8×8×8 k-mesh, 16×16×16 k-mesh for the density of states): 53 to 55 s each on 4 vCPUs (AMD EPYC).", "Of these, the runs added for the analysis of the shells (methods run: r²SCAN) used 3.5 vCPU-minutes.", "Of these, the runs added for the analysis of the Fermi level (methods run: r²SCAN) used 3.7 vCPU-minutes.", "A calculation may also rest on runs that weren't added for it."]}}